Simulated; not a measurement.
{"formula": "LaFePdSi2", "space_group": "I-4m2", "property": "magnetic ordering temperature, exchange couplings and magnons", "method": {"name": "r²SCAN linear response, with a classical Monte Carlo", "program": "The DFT code and UppASD 6.0.2"}, "notes": ["The spins are turned slightly, with all the electrons free to relax, and the energy is mapped on E = −Σ J e·e over pairs of unit vectors, so a positive J favours parallel spins.", "The Curie–Weiss temperature is much rougher than an ordering temperature, and can have the wrong sign where couplings compete.", "A coupling's neighbours are the number of such pairs that an atom of its first site has, on average.", "The remaining notes are on the crystal's structure and ground state.", "r²SCAN puts the magnetic metals Cr, Fe and Co too low in energy beside many of their compounds, so one that has been made can seem unstable, most of all where that element is among its competing phases.", "r²SCAN can give a metal moments that are too large, or that the real one lacks, and can choose the wrong order."], "caution": "Some of these results are doubtful; see the notes after them.", "structure": {"cell": {"a": 4.214, "c": 10.034}, "sites": [["La", "2a", 0, 0, 0], ["Fe", "2c", 0, 0.5, 0.25], ["Pd", "2d", 0, 0.5, 0.75], ["Si", "4e", 0, 0, 0.3753]], "relaxed_in": "r²SCAN", "starting_structure": "a calculated one from the Open Quantum Materials Database"}, "values": {"neel_temperature_K": 403, "mean_field_temperature_K": 563, "curie_weiss_temperature_K": -135, "model_keeps_the_order": true, "magnon_bandwidth_meV": 150, "fastest_magnon_speed_km_per_s": 50, "mean_spins_with_what_they_induce_μB": {"Fe": 2.88}, "chief_couplings": [{"pair": "Fe–Fe", "distance_Å": 4.21, "neighbours": 4, "spins": "opposed", "J_meV": -17.5}, {"pair": "Fe–Fe", "distance_Å": 5.84, "neighbours": 4, "spins": "opposed", "J_meV": -2.0}, {"pair": "Fe–Fe", "distance_Å": 5.84, "neighbours": 4, "spins": "parallel", "J_meV": -0.5}, {"pair": "Fe–Fe", "distance_Å": 5.96, "neighbours": 2, "spins": "parallel", "J_meV": 19.5}, {"pair": "Fe–Fe", "distance_Å": 5.96, "neighbours": 2, "spins": "parallel", "J_meV": 12.6}, {"pair": "Fe–Fe", "distance_Å": 8.34, "neighbours": 16, "spins": "half opposed", "J_meV": -0.8}, {"pair": "Fe–Fe", "distance_Å": 9.42, "neighbours": 4, "spins": "opposed", "J_meV": -1.4}, {"pair": "Fe–Fe", "distance_Å": 9.42, "neighbours": 4, "spins": "opposed", "J_meV": -0.1}]}, "ground_state": {"method": "r²SCAN", "program": "dft", "energy_above_hull_meV_per_atom": 49, "magnetic_order": "antiferromagnetic"}, "notes_on_the_results": {"notes": ["In this calculation it is a metal.", "All of one atom's couplings add up to: Fe +145 meV. In such a sum each counts as positive where it favours this order. The model fades them out between 12 and 24 Å, and each sum is of the faded ones, though the chief couplings are given whole. Pairs that the crystal's symmetry relates have different couplings in this order, which no Heisenberg model on a rigid lattice would give. One cause may be that the order strains the cell, so that the pairs' lengths differ from those listed by up to 0.03 Å. The couplings are therefore averaged, and then add up to: Fe +146 meV. In the model, parallel spins lie 90 meV per spin above this order, with the structure held.", "In the model this order is stable against every small turn, so no spiral, canting or other order lies lower. That is for the averaged couplings. With those that were calculated, a small turn lowers this order's energy. But the DFT code, with all the couplings that its k-mesh gives and none faded out, warned that the order is unstable. So it is doubtful that the order holds, though the model keeps it.", "The magnons are from linear spin-wave theory without anisotropy. The long waves' speed in the slowest direction couldn't be settled. The higher magnons would be broadened by the electrons' spin flips.", "The response is on a k-mesh of 675 points, with a smearing of 0.1 eV.", "A metal's distant couplings converge slowly. In our test on 142 metals of up to 16 atoms, by the force theorem, a k-mesh 1.5 times as fine, with the couplings faded out by 36 Å, changed the mean-field temperature by a median 1%. It changed those stiffnesses and magnon speeds that we would give as values by a median 3%, and one in ten by over 14%, and it reversed the order's stability against small turns in 9 of the metals.", "The remaining notes are on the crystal's structure and ground state.", "In its magnetic order, a distortion strains the crystal by up to 0.4%, which is averaged out in the structure that is given."]}, "run_times": {"this_property": ["r²SCAN single point (10 atoms, 96 k-points, spin-polarised, light settings): 20 s on 4 vCPUs (Intel Xeon).", "r²SCAN single point with exchange couplings (10 atoms, 675 k-points, spin-polarised): 4.5 min on 16 vCPUs (Intel Xeon).", "UppASD, classical Heisenberg Monte Carlo temperature scan with the model's ground state and spin waves (2 spins and 648 couplings per cell, supercells of some thousands of spins): 4.3 min on 2 vCPUs (Intel Xeon).", "Together these used 83 vCPU-minutes."]}}